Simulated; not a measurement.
{"formula": "YNi4Au8", "space_group": "I4/mmm", "property": "relaxed structure and formation energy", "method": {"name": "r²SCAN", "program": "our DFT code", "known_error": "On magnetic metals in our tests, it missed measured formation enthalpies by 0.08 eV per atom and volumes by 2% on average. Its competing phases and elements may have used any of our builds. Put on one zero, their energies agreed within 0.13 meV per atom in nine of ten, but about one magnetic run in fifty ended in another state."}, "notes": ["A learned potential took the relaxation's first steps, and DFT finished it. No distortion of lower symmetry was looked for, except any that an order of spins or orbitals brings, so the crystal may be unstable against one.", "The values with spin–orbit coupling rest on a further run, with no atom moved and the spins started along c. All the others leave it out. In our tests on six compounds, our DFT code and VASP differed by 0.01 eV per atom on average in the coupling's effect on the formation energy.", "The hull is built from a list of measured and predicted phases of these elements, in the same method. Most of those were relaxed by a learned potential and then loosely by DFT, which in a few left the potential's cell as it was.", "In our tests the cohesive energies of 22 transition metals missed by 0.4 eV per atom on average, and a compound carries its elements' errors in proportion.", "The states at the Fermi level are averaged over about 0.1 eV.", "A label such as Au1 counts that element's sites, in the structure's order.", "The formation energy is relative to hcp Y (ferromagnetic in r²SCAN, unlike the real metal; the moments lower that metal by about 40 meV per Y atom), ferromagnetic fcc Ni and fcc Au.", "Our list of phases has no other structure of this formula, so none was compared."], "caution": "Some of these results are doubtful; see the notes after them.", "structure": {"cell": {"a": 8.967, "c": 5.243}, "sites": [["Y", "2a", 0, 0, 0], ["Ni", "8f", 0.25, 0.25, 0.25], ["Au", "8i", 0.3312, 0, 0], ["Au", "8j", 0.28, 0.5, 0]], "relaxed_in": "r²SCAN", "before_relaxation": {"source": "a calculated one from the Alexandria database", "space_group": "I4/mmm", "cell": {"a": 9.076, "c": 5.295}, "sites": [["Y", "2a", 0, 0, 0], ["Ni", "8f", 0.25, 0.25, 0.25], ["Au", "8i", 0.3321, 0, 0], ["Au", "8j", 0.2804, 0.5, 0]]}}, "values": {"formation_energy_eV_per_atom": -0.201, "energy_above_hull_meV_per_atom": 41, "cohesive_energy_eV_per_atom": 4.06, "band_gap_eV": 0.0, "states_at_fermi_level_per_eV_per_atom": 0.53, "unenhanced_sommerfeld_coefficient_mJ_per_K2_per_mol_of_atoms": 1.25, "density_g_per_cm3": 14.96, "volume_Å3_per_atom": 16.21, "magnetic_order": "antiferromagnetic", "kind_of_order_is_decided_in_this_method": false, "net_moment_μB_per_formula_unit": 0.0, "formation_energy_with_spin_orbit_eV_per_atom": -0.216, "band_gap_with_spin_orbit_eV": 0.0, "states_at_fermi_level_with_spin_orbit_per_eV_per_atom": 0.55, "dimensions_of_bonding": 3, "is_polar": false, "nearest_neighbours_Å": {"Ni–Au": 2.61, "Y–Au": 2.97}, "neighbours": {"Y": "12 Au (4 at 2.97 and 8 at 3.28 Å) and 8 Ni at 3.43 Å", "Ni": "8 Au (4 at 2.61 and 4 at 2.70 Å), 2 Ni at 2.62 Å and 2 Y at 3.43 Å [icosahedron]", "Au1": "4 Ni at 2.70 Å, 9 Au at 2.80 to 3.38 Å and 1 Y at 2.97 Å", "Au2": "4 Ni at 2.61 Å, 6 Au (2 at 2.79, 2 at 2.80 and 2 at 2.93 Å) and 2 Y at 3.28 Å [distorted icosahedron]"}, "lowest_mixture_of_other_formulas": [{"formula": "YAu6", "space_group": "P4_2/ncm", "share_of_atoms": 0.538, "formation_energy_eV_per_atom": -0.448, "structure_is_by_analogy": true}, {"formula": "Ni", "share_of_atoms": 0.308}, {"formula": "Au", "share_of_atoms": 0.154}], "energy_above_that_mixture_meV_per_atom": 41}, "notes_on_the_results": {"notes": ["The magnetic order is undecided, since the lowest states are too close to rank with confidence. Only some starts reach its moments, and DFT often gives such a metal moments that the real one lacks, so this one's may not be real."]}, "run_times": {"relaxation_and_ground_state": ["The learned potential PET-OMat, first guess at the structure, which DFT may not use (13 atoms): 9 s on 4 vCPUs (AMD EPYC).", "Our DFT code, r²SCAN single point, 10 runs (13 atoms): from 21 s (160 k-points, light settings) to 79 s (192 k-points, spin-polarised, light settings) on 4 vCPUs (Intel Xeon), summing to 7.8 min.", "Our DFT code, r²SCAN single point, 13 runs (spin-polarised): from 18 s (26 atoms, 80 k-points, light settings) to 4.1 min (26 atoms, 324 k-points) on 16 vCPUs, summing to 12 min.", "Our DFT code, r²SCAN relaxation, 3 runs (13 atoms, 180 k-points, spin-polarised): from 10 s (5 steps) to 54 s (2 steps) on 16 vCPUs, summing to 89 s.", "Our DFT code, r²SCAN single point with band energies (26 atoms, 324 k-points, bands at 164 k-points, spin-polarised): 3.0 min on 16 vCPUs (AMD EPYC).", "Our DFT code, r²SCAN single point with density of states (26 atoms, 63 k-points, 504-point k-mesh for the density of states, spin-polarised): 74 s on 16 vCPUs (AMD EPYC).", "Our DFT code, r²SCAN+SOC single point with density of states (26 atoms, 63 k-points, 504-point k-mesh for the density of states): 6.7 min on 16 vCPUs (Intel Xeon).", "Together these used 6.9 vCPU-hours."]}}